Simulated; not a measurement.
{"formula": "NiNTe", "space_group": "Immm", "property": "relaxed structure and formation energy", "method": {"name": "r²SCAN+rVV10", "program": "dft", "known_error": "On layered crystals in our tests, it missed measured formation enthalpies by 0.08 eV per atom and volumes by 1.9% on average. Its competing phases and elements may have used any of our builds. Put on one zero, their energies agreed within 0.13 meV per atom in nine of ten, but about one magnetic run in fifty ended in another state."}, "notes": ["DFT took every step of the relaxation. No distortion of lower symmetry was looked for, except any that an order of spins or orbitals brings, so the crystal may be unstable against one.", "The values with spin–orbit coupling rest on a further run, with no atom moved. All the others leave it out.", "The hull is built from a list of measured and predicted phases of these elements, in the same method. Most of those were relaxed by a learned potential and then loosely by DFT, which in a few left the potential's cell as it was.", "In our tests the cohesive energies of 22 transition metals missed by 0.4 eV per atom on average, and a compound carries its elements' errors in proportion.", "The states at the Fermi level are averaged over about 0.1 eV.", "Our list of phases has no other structure of this formula, so none was compared."], "structure": {"cell": {"a": 3.754, "b": 4.046, "c": 16.54}, "sites": [["Ni", "4i", 0, 0, 0.2566], ["N", "4g", 0, 0.3643, 0], ["Te", "4j", 0.5, 0, 0.1575]], "relaxed_in": "r²SCAN+rVV10", "before_relaxation": {"source": "a calculated one from the Open Quantum Materials Database", "space_group": "Immm", "cell": {"a": 3.842, "b": 4.073, "c": 17.669}, "sites": [["Ni", "4i", 0, 0, 0.2549], ["N", "4g", 0, 0.3628, 0], ["Te", "4j", 0.5, 0, 0.1641]]}}, "values": {"formation_energy_eV_per_atom": -0.038, "energy_above_hull_meV_per_atom": 117, "cohesive_energy_eV_per_atom": 4.11, "band_gap_eV": 0.0, "states_at_fermi_level_per_eV_per_atom": 0.71, "unenhanced_sommerfeld_coefficient_mJ_per_K2_per_mol_of_atoms": 1.67, "density_g_per_cm3": 5.3, "volume_Å3_per_atom": 20.93, "magnetic_order": "none", "formation_energy_with_spin_orbit_eV_per_atom": -0.034, "band_gap_with_spin_orbit_eV": 0.0, "states_at_fermi_level_with_spin_orbit_per_eV_per_atom": 0.73, "dimensions_of_bonding": 2, "is_polar": false, "nearest_neighbours_Å": {"N–N": 1.1, "Ni–Te": 2.47}, "neighbours": {"Ni": "4 Te (2 at 2.47 and 2 at 2.49 Å) and 4 Ni at 2.77 Å [NiTe₄ tetrahedron, angles 98 to 112°]", "N": "1 N at 1.10 Å", "Te": "4 Ni (2 at 2.47 and 2 at 2.49 Å)"}, "lowest_mixture_of_other_formulas": [{"formula": "NiTe", "space_group": "R3m", "share_of_atoms": 0.667, "formation_energy_eV_per_atom": -0.208, "structure_is_by_analogy": true}, {"formula": "N2", "space_group": "P4_2/mnm", "share_of_atoms": 0.333, "formation_energy_eV_per_atom": -0.047, "structure_is_from": "the Materials Project"}], "energy_above_that_mixture_meV_per_atom": 117, "lower_form_from_a_second_start": {"space_group": "Immm", "cell": {"a": 3.445, "b": 3.873, "c": 18.96}, "sites": [["Ni", "4i", 0, 0, 0.2553], ["N", "4g", 0, 0.3587, 0], ["Te", "4j", 0.5, 0, 0.159]]}}, "notes_on_the_results": {"notes": ["Through its 4 Te, Ni shares edges with 4 Ni, and corners with 4 Ni (Ni–Te–Ni 98 to 110°). That count leaves out N.", "The strongest bonds, judged by their lengths, form layers and separate N₂ groups, and the shortest contact between those is N–N at 2.95 Å. That joins two of one kind of part, and not parts of different kinds.", "Started from a learned potential's guess instead, DFT relaxes the crystal into another form, with space group Immm and 21.08 Å³ per atom, which is 16 meV per atom lower, and which the energy above the hull doesn't count. That form is ferromagnetic, with moments of up to 0.46 μB within atomic spheres.", "Neighbours in that form: Ni has 4 Te (2 at 2.51 and 2 at 2.53 Å) and 4 Ni at 2.60 Å. N has 1 N at 1.09 Å. Te has 4 Ni (2 at 2.51 and 2 at 2.53 Å).", "In that form the strongest bonds, judged by their lengths, form layers and separate N₂ groups, and the shortest contact between those is N–N at 2.78 Å. That joins two of one kind of part, and not parts of different kinds.", "The other values and the later notes are of the crystal, and not of that form.", "The formation energy is relative to ferromagnetic fcc Ni, N₂ molecules and trigonal Te.", "No lower state came from starting with parallel or opposed spins."]}, "run_times": {"relaxation_and_ground_state": ["The learned potential PET-OMat, first guess at the structure, which DFT may not use (6 atoms): 11 s on 4 vCPUs (AMD EPYC).", "r²SCAN+rVV10 single point, 14 runs (6 atoms): from 8 s (288 k-points, light settings) to 20 s (320 k-points, spin-polarised, light settings) on 4 vCPUs (AMD EPYC), summing to 2.8 min.", "r²SCAN+rVV10 single point, 12 runs (12 atoms, spin-polarised, light settings): from 9 s (162 k-points) to 19 s (200 k-points) on 16 vCPUs (AMD EPYC), summing to 2.5 min.", "r²SCAN+rVV10 relaxation, 11 runs: from 10 s (6 atoms, 100 k-points, spin-polarised, 7 steps) to 34 s (12 atoms, 360 k-points, spin-polarised, 5 steps) on 16 vCPUs (AMD EPYC), summing to 3.7 min.", "r²SCAN+rVV10 relaxation (6 atoms, 147 k-points, 7 steps): 18 s on 4 vCPUs (AMD EPYC).", "r²SCAN+rVV10 single point (6 atoms, 288 k-points, spin-polarised, light settings): 1.9 min on 4 vCPUs (AMD EPYC).", "r²SCAN+rVV10 single point with band energies (6 atoms, 392 k-points, bands at 282 k-points): 9 s on 16 vCPUs (AMD EPYC).", "r²SCAN+rVV10 single point with density of states (6 atoms, 200 k-points, 1,600-point k-mesh for the density of states): 13 s on 16 vCPUs (AMD EPYC).", "r²SCAN+rVV10+SOC single point with density of states (6 atoms, 200 k-points, 1,600-point k-mesh for the density of states): 26 s on 16 vCPUs (AMD EPYC).", "Together these used 2.2 vCPU-hours."]}}